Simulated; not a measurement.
{"formula": "Ba2Ru3O8", "space_group": "C2/m", "property": "electronic permittivity and Born charges", "method": {"name": "HSE06 perturbation theory, with the ions held, on the structure from r²SCAN, in its magnetic order and averaged over that order's domains", "program": "dft", "known_error": "In our tests of HSE06 on 15 magnetic insulators, beside four in which it gave no value or didn't finish, the electronic permittivity was typically 6% from the measured one, and no crystal's mean error was much over 10%, except in two compounds of Eu, whose values were 20 and 51% too high, but no tested crystal had a moment on a 4d or 5d metal."}, "notes": ["The indices and the reflectance, at normal incidence, hold well below the gap and above the vibrations, and the polarisability is by Clausius and Mossotti's relation. A single permittivity is a mean over directions, and the single index and the reflectance follow from the mean electronic permittivity. The principal indices are listed lowest first, and the birefringence is their spread.", "Tensors have x along a and y in the plane of a and b, and a Born tensor is that of the atom at its site's listed position, with a row for each direction of the field. An element's sites are numbered in the structure's order.", "The structure's stability wasn't tested in HSE06.", "The remaining notes are on the crystal's structure and ground state.", "r²SCAN can choose the wrong magnetic order, or give one to a crystal that really has none."], "caution": "Some of these results are doubtful; see the notes after them.", "values": {"electronic_permittivity": 5.39, "refractive_index": 2.32, "principal_refractive_indices": [1.933, 2.472, 2.513], "birefringence": 0.58, "reflectance_below_the_gap": 0.158, "electronic_polarisability_Å3_per_formula_unit": 27.6, "electronic_permittivity_tensor": [[3.94, 0, -0.66], [0, 6.31, 0], [-0.66, 0, 5.91]], "born_charges_e": [{"site": "Ba", "mean": 2.93, "tensor": [[3.64, 0, 0.42], [0, 2.36, 0], [0.61, 0, 2.77]]}, {"site": "Ru1", "mean": 4.81, "tensor": [[3.62, 0, -2.15], [0, 4.84, 0], [-3.45, 0, 5.97]]}, {"site": "Ru2", "mean": 4.2, "tensor": [[1.59, 0, -0.48], [0, 5.76, 0], [0.17, 0, 5.24]]}, {"site": "O1", "mean": -2.33, "tensor": [[-1.42, 0, 0.24], [0, -2.42, 0], [0, 0, -3.16]]}, {"site": "O2", "mean": -2.2, "tensor": [[-1.93, 0, 0.51], [0, -3.49, 0], [0.36, 0, -1.19]]}, {"site": "O3", "mean": -2.5, "tensor": [[-1.85, -0.75, 0.19], [-0.78, -2.31, 0.87], [0.29, 0.67, -3.33]]}]}, "structure": {"cell": {"a": 12.1, "b": 6.38, "c": 5.374, "beta": 110.41}, "sites": [["Ba", "4i", 0.2828, 0, 0.822], ["Ru", "2a", 0, 0, 0], ["Ru", "4h", 0, 0.2553, 0.5], ["O", "4i", 0.0884, 0, 0.3999], ["O", "4i", 0.402, 0, 0.5134], ["O", "8j", 0.0894, 0.2137, 0.8784]], "relaxed_in": "r²SCAN", "starting_structure": "a calculated one from the Alexandria database"}, "ground_state": {"method": "r²SCAN", "program": "dft", "energy_above_hull_meV_per_atom": 67, "magnetic_order": "antiferromagnetic"}, "notes_on_the_results": {"notes": ["Where the gap without exact exchange is narrow or closed, as it is here, HSE06's electronic permittivity can be far off.", "The remaining notes are on the crystal's structure and ground state.", "In its magnetic order, a distortion strains the crystal by up to 0.4% and shifts atoms by up to 0.03 Å, which is averaged out in the structure that is given.", "Without a U, the gap in r²SCAN of a compound with moments on an open d shell can be several times too narrow.", "The ground state leaves out spin–orbit coupling, which is strong on Ru, and can change or remove the moments, and with them the order and any gap."]}, "run_times": {"this_property": ["HSE06 single point (26 atoms, 24 k-points, spin-polarised): 76 s on 16 vCPUs (AMD EPYC).", "HSE06 DFPT permittivity and Born charges with their ground state (26 atoms, 24 k-points, spin-polarised): 74 min on 32 vCPUs (AMD EPYC).", "Together these used 40 vCPU-hours."]}}